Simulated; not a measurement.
{"formula": "BaSrSiSe4", "space_group": "P2_1/m", "property": "Bader charges", "method": {"name": "r²SCAN+rVV10, with Bader's analysis of the density", "program": "our DFT code", "known_error": "In our tests on over 100 crystals, our DFT code's and VASP's mean charges of an element differed by 0.01 e in the median, and by about 0.3 e at most, in perchlorates, where our DFT code's match a calculation with all the electrons."}, "notes": ["A Bader charge is not an oxidation state: in a salt it's usually smaller, and in an alloy it also counts how the atoms share the space.", "Our own script averages the atoms' charges, and gives any maximum of the density on a bond between two like atoms of a non-metal or metalloid to those atoms.", "The remaining notes are on the crystal's structure and ground state.", "The gap in r²SCAN+rVV10 is typically 20 to 30% too narrow, by our tests."], "structure": {"cell": {"a": 6.903, "b": 6.992, "c": 8.829, "beta": 108.43}, "sites": [["Ba", "2e", 0.2241, 0.25, 0.4274], ["Sr", "2e", 0.2742, 0.25, 0.9484], ["Si", "2e", 0.7114, 0.25, 0.8029], ["Se", "2e", 0.8896, 0.25, 0.0659], ["Se", "2e", 0.9048, 0.25, 0.6362], ["Se", "4f", 0.5025, 0.0041, 0.2525]], "relaxed_in": "r²SCAN+rVV10", "starting_structure": "a calculated one from the Alexandria database"}, "values": {"mean_charges_e": {"Ba": 1.5, "Sr": 1.54, "Si": 2.27, "Se": -1.33}, "mean_basin_volumes_Å3": {"Ba": 27.9, "Sr": 19.5, "Si": 7.8, "Se": 36.8}}, "ground_state": {"method": "r²SCAN+rVV10", "program": "our DFT code", "energy_above_hull_meV_per_atom": 0, "magnetic_order": "none"}, "run_times": {"this_property": ["Our DFT code, r²SCAN+rVV10 single point with Bader charges (14 atoms, 96 k-points): 21 s on 16 vCPUs (AMD EPYC)."]}}